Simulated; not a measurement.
{"formula": "C6H6N4", "space_group": "P2_1/c", "property": "refractive index and optical absorption", "method": {"name": "r²SCAN+rVV10 by independent particles, moved to HSE06's gap, without excitons, local fields, phonons or spin–orbit coupling", "program": "dft", "known_error": "In our tests on three crystals of molecules or rare-gas atoms the refractive index was 6 to 9% too high, partly because their relaxed cells are denser than the measured ones."}, "notes": ["Local fields, which are strong in a molecule or a molecular ion, would lower the index most along its bonds, and can halve the birefringence.", "The onsets rest on HSE06's gap, which is too narrow in such crystals, and leave out excitons, which lower a real edge and so take back much of that error, or reverse it. In our two tests, that gap lay 0.3 and 0.4 eV above the measured edge of absorption.", "Coordinates of k are in the reciprocal axes of the conventional cell.", "The remaining notes are on the crystal's structure and ground state.", "In a crystal of molecules, the gap in r²SCAN+rVV10 was typically 35 to 45% narrower than by G₀W₀ in our tests."], "values": {"refractive_index_at_long_wavelengths": 1.79, "electronic_permittivity": 3.2, "refractive_index_at_589_nm": 1.83, "refractive_index_at_589_nm_by_polarisation": {"at 21° from c": 1.52, "along b": 1.94, "at 42° from a": 2.0}, "birefringence_at_long_wavelengths": 0.429, "birefringence_at_589_nm": 0.477, "abbe_number": 23, "onset_of_direct_absorption_at_1_per_μm_eV": 4.63, "onset_above_band_gap_eV": 0.02, "onset_of_direct_absorption_at_10_per_μm_eV": 4.82, "direct_absorption_at_589_nm_per_μm": 0, "efficiency_of_an_ideal_solar_cell_0.5_μm_thick_by_direct_absorption_percent": 0.0}, "structure": {"cell": {"a": 4.806, "b": 9.78, "c": 6.839, "beta": 110.82}, "sites": [["C", "4e", 0.0625, 0.0628, 0.0525], ["C", "4e", 0.0843, 0.2241, 0.6352], ["C", "4e", 0.3467, 0.0879, 0.1903], ["H", "4e", 0.0258, 0.1188, 0.6487], ["H", "4e", 0.4549, 0.7277, 0.6557], ["H", "4e", 0.4605, 0.5232, 0.2489], ["N", "4e", 0.0999, 0.6823, 0.4798], ["N", "4e", 0.3557, 0.2236, 0.2405]], "relaxed_in": "r²SCAN+rVV10", "starting_structure": "a measured one from the Crystallography Open Database"}, "ground_state": {"method": "r²SCAN+rVV10", "program": "dft", "energy_above_hull_meV_per_atom": 161, "magnetic_order": "none"}, "notes_on_the_results": {"notes": ["Every transition is moved up by 0.79 eV, which makes the least direct gap 4.63 eV, as in HSE06. The band gap in HSE06 is 4.61 eV, and without phonons nothing is absorbed between the two.", "The transition across r²SCAN+rVV10's least direct gap, at a point near k = (0.35, 0, 0.07), is weak: its Kane energy 2|p|²/m is 0.77 eV, as a mean over polarisations. The first transition at that point whose mean Kane energy is 1 eV or more lies 0.24 eV higher.", "Some polarisation reaches 1 per μm at 4.63 eV, and at 4.97 eV all of them do, a spread of 0.34 eV. The first polarisation lies along b and the last at 27° from c, 90° apart.", "Up to 12 eV, the mean ε₂, smoothed by 0.1 eV, has 6 peaks, of which the lowest in energy and the most prominent are 6.3 at 5.1 eV, 4.1 at 6.9 eV, 2.2 at 7.7 eV and 2.2 at 8.3 eV.", "The remaining notes are on the crystal's structure and ground state.", "Its volume ends 7% smaller than in the measured structure from which it began. The calculation leaves out thermal and zero-point expansion."]}, "run_times": {"this_property": ["HSE06 single point with band energies (32 atoms, 24 k-points, bands at 7 k-points): 15 s on 16 vCPUs (AMD EPYC).", "r²SCAN+rVV10 single point with independent-particle optics (32 atoms, 60 k-points, 30-point k-mesh for the optics, 125 bands, k·p interpolation between the k-points): 24 s on 16 vCPUs (AMD EPYC).", "r²SCAN+rVV10 single point with independent-particle optics (32 atoms, 60 k-points, 1 k-point for the optics, 48 empty bands): 12 s on 16 vCPUs (AMD EPYC).", "Together these used 14 vCPU-minutes."]}}